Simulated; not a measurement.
{"formula": "Ti4ZnIn3", "space_group": "P4/mmm", "property": "electric field gradients and quadrupole couplings", "method": {"name": "r²SCAN", "program": "dft", "known_error": "In our tests on 74 crystals, none a known magnet or with a U, 83 quadrupole couplings lay typically 10% from the measured ones, but small ones can be far off, and in four salts with nearly degenerate d orbitals Fe's Mössbauer splittings were mostly 1.6 to 3 times too large."}, "notes": ["The gradients are for atoms at rest. Vzz is the tensor's principal value of largest size. A coupling is the size of eQVzz/h, for the isotope's tabulated quadrupole moment Q (Stone, IAEA, INDC(NDS)-0833, 2021). A site's number counts its element's sites in the structure's order.", "Spin–orbit coupling is left out, which can move the gradients at and beside In. In our tests it moved some heavy elements' by next to nothing, and Bi's in Bi₂Se₃ by over half.", "The gradients are those of the magnetic state, whose order, uneven filling of the orbitals or slight distortion can give a site a gradient or an asymmetry that the structure's symmetry forbids. Where it makes a site's atoms differ, the largest is given. An NQR line leaves out the hyperfine field of that order, which would split it.", "The remaining notes are on the crystal's structure and ground state.", "r²SCAN can give a metal moments that are too large, or that the real one lacks, and can choose the wrong order."], "caution": "Some of these results are doubtful; see the notes after them.", "structure": {"cell": {"a": 2.952, "c": 16.686}, "sites": [["Ti", "2g", 0, 0, 0.1093], ["Ti", "2g", 0, 0, 0.3714], ["Zn", "1c", 0.5, 0.5, 0], ["In", "1d", 0.5, 0.5, 0.5], ["In", "2h", 0.5, 0.5, 0.2416]], "relaxed_in": "r²SCAN", "starting_structure": "a calculated one from the Alexandria database"}, "values": {"sites": {"Ti1": {"Vzz_1e21_V_per_m2": 1.51, "asymmetry": 0.0, "isotope": "49Ti", "quadrupole_coupling_size_MHz": 9.01, "highest_NQR_line_MHz": 1.93}, "Ti2": {"Vzz_1e21_V_per_m2": 3.45, "asymmetry": 0.0, "isotope": "49Ti", "quadrupole_coupling_size_MHz": 20.6, "highest_NQR_line_MHz": 4.42}, "Zn": {"Vzz_1e21_V_per_m2": -4.95, "asymmetry": 0.0, "isotope": "67Zn", "quadrupole_coupling_size_MHz": 14.6, "highest_NQR_line_MHz": 4.38}, "In1": {"Vzz_1e21_V_per_m2": -12.7, "asymmetry": 0.0, "Vzz_axis": "along c", "isotope": "115In", "quadrupole_coupling_size_MHz": 238, "highest_NQR_line_MHz": 39.6}, "In2": {"Vzz_1e21_V_per_m2": -12.5, "asymmetry": 0.0, "Vzz_axis": "along c", "isotope": "115In", "quadrupole_coupling_size_MHz": 234, "highest_NQR_line_MHz": 39.0}}}, "ground_state": {"method": "r²SCAN", "program": "dft", "energy_above_hull_meV_per_atom": 16, "magnetic_order": "antiferromagnetic"}, "notes_on_the_results": {"notes": ["By Löwdin's projections, In1's p orbital along the axis of Vzz holds 1.03 electrons, and the two across it 0.76 each on average; In2's p orbital along the axis of Vzz holds 1.06 electrons, and the two across it 0.77 each on average. These counts move charge from anions to cations, so they compare only between sites with like neighbours, and to about 0.03 electron. In our tests such counts followed large changes of a gradient, but not always those of about 10%.", "At Ti1, Ti2 and Zn, a coarser mesh of k-points may change the gradient by up to a quarter, or by 0.04 × 10²¹ V/m² where it is small."]}, "run_times": {"this_property": ["r²SCAN single point with electric field gradients, 2 runs (16 atoms, spin-polarised): 67 s (288 k-points) and 95 s (648 k-points) on 16 vCPUs (AMD EPYC).", "r²SCAN single point (16 atoms, 288 k-points, spin-polarised): 73 s on 16 vCPUs (AMD EPYC).", "Together these used 63 vCPU-minutes."]}}